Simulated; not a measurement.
{"series": "On fluorides and fluorinated surfaces, a metal atom takes 3 acnac in exchange for the surface's halide", "what_changes": "the surface", "about": "These values are gathered from the members' own records, and the series may have further members that aren't given here. A pair of members is compared in the methods that have both. The methods disagree on it if two put it in opposite orders, each by more than any stated margin, and it's otherwise too close to tell if one is within that margin. Signs are counted likewise. A percentage is null where the mean size is within the margin. Agreement between methods doesn't show that they're right.", "quantities": [{"quantity": "the energy to take up the last ligand from its acid, in eV", "methods_and_checks": ["A model of a step in thermal atomic layer etching. Materials and reagents are varied systematically, so this pair needn't be a known or workable etch. Each value is the energy of its equation's right side less the left, so a large positive one is a very unfavourable step. What isn't in square brackets is a gas. Each gas is the one written molecule, though some would condense or form dimers, as those of Al and Ga do strongly. Plane-wave PAW DFT, with no zero-point terms. Learned potentials proposed the structures, r²SCAN+rVV10 converged them, and any other method is a single point on those. RPBE has no dispersion term, so can put a state that dispersion binds, as it does a large adsorbed molecule, far too high. This sort missed our check against the temperatures at which chlorosilanes and TiCl₄ begin to etch fluoride powders, which tests only an order. Over 17 cases, the energy of an atom's whole removal from one flat face in r²SCAN+rVV10 put 28 of 38 like pairs (74%) in the measured order, where the mark was 75% and chance gives 50%. Those cases rest on seven slabs, and no other ligand or sort of surface was tested. With two or more ligands on the atom, one search alone can miss a far lower form. "], "members": [{"member": "GaF₃(01-12) at its fivefold site", "note": "[Ga with 2 acnac] + Hacnac → [Ga with 3 acnac] + HF. On the surface GaC₁₅H₂₄N₃O₃ is held as a cation, with a Bader charge of +0.6. With 3 acnac, the Ga atom has moved 5.6 Å from its site, and is already partly removed. acnac is 4-iminopent-2-en-2-olate. By a learned potential, the surface with 2 acnac on its Ga atom and 2 F fewer is metastable by about 1.2 eV. Its own record lists a doubt.", "r²SCAN+rVV10": 0.16, "HSE06-D3(BJ)": -0.03, "rev-vdW-DF2": -0.02, "RPBE": 0.54, "ωB97M-V": 0.08}, {"member": "HfF₄(100)", "note": "[Hf with 2 acnac] + Hacnac → [Hf with 3 acnac] + HF. With 3 acnac, the Hf atom has moved 2.5 Å from its site, and is already partly removed. acnac is 4-iminopent-2-en-2-olate. By a learned potential, the surface with 3 acnac on its Hf atom and 3 F fewer is metastable by about 0.5 eV. Its own record lists a doubt.", "r²SCAN+rVV10": 0.41, "HSE06-D3(BJ)": 0.34, "rev-vdW-DF2": 0.27, "RPBE": 0.92, "ωB97M-V": 0.3}, {"member": "InF₃(01-12)", "note": "[In with 2 acnac] + Hacnac → [In with 3 acnac] + HF. With 2 acnac, 1 of the surface's own F has gone to a new site, and that state's energy includes this, on which the methods can differ much. With 3 acnac, 3 of the surface's own F have gone to new sites, and that state's energy includes this, on which the methods can differ much. acnac is 4-iminopent-2-en-2-olate. By a learned potential, the surface with 3 acnac on its In atom and 3 F fewer is metastable by about 0.8 eV. Its own record lists a doubt.", "r²SCAN+rVV10": 0.66, "HSE06-D3(BJ)": 0.56, "rev-vdW-DF2": 0.65, "RPBE": 2.22, "ωB97M-V": 0.46}, {"member": "LaF₃(0001)", "note": "No reliable value was found."}, {"member": "ScF₃(100) at its fivefold site", "note": "[Sc with 2 acnac] + Hacnac → [Sc with 3 acnac] + HF. With 3 acnac, the Sc atom has moved 3.1 Å from its site, and is already partly removed. acnac is 4-iminopent-2-en-2-olate. By a learned potential, the surface with 3 acnac on its Sc atom and 3 F fewer is metastable by about 1.7 eV. Its own record lists a doubt.", "r²SCAN+rVV10": 0.85, "HSE06-D3(BJ)": 1.0, "rev-vdW-DF2": 0.92, "RPBE": 2.12, "ωB97M-V": 0.82}, {"member": "SnF₄(001)", "note": "[Sn with 2 acnac] + Hacnac → [Sn with 3 acnac] + HF. With 2 acnac, the Sn atom has moved 2.9 Å from its site, and is already partly removed. With 3 acnac, the Sn atom has moved 3.3 Å from its site, and is already partly removed. acnac is 4-iminopent-2-en-2-olate. By a learned potential, the surface with 3 acnac on its Sn atom and 3 F fewer is metastable by about 0.5 eV.", "r²SCAN+rVV10": -0.08, "HSE06-D3(BJ)": -0.04, "rev-vdW-DF2": -0.1, "RPBE": 1.02, "ωB97M-V": -0.23}, {"member": "fluorinated monoclinic HfO₂(-111), with 18.3 F per nm²", "note": "[Hf with 2 acnac] + Hacnac → [Hf with 3 acnac] + HF. It starts from a rebuilt surface, 1.19 eV below the prepared one in r²SCAN+rVV10, in which the Hf atom has already come out onto the surface, 6.3 Å from its site, and has 6 F as neighbours. An O and an F have also traded sites 8 Å from that atom, which gives 0.2 eV of that gain. With 2 acnac, 1 of the surface's own O has changed site. That state's energy includes this, on which the methods can differ much. With 3 acnac, 1 of the surface's own O has changed site. That state's energy includes this, on which the methods can differ much. acnac is 4-iminopent-2-en-2-olate. The whole face can rebuild to a lower form. Its own record lists a doubt.", "r²SCAN+rVV10": 0.69, "HSE06-D3(BJ)": 0.66, "rev-vdW-DF2": 0.76, "RPBE": 2.04, "ωB97M-V": 0.44}, {"member": "fluorinated monoclinic ZrO₂(-111), with 18.0 F per nm²", "note": "[Zr with 2 acnac] + Hacnac → [Zr with 3 acnac] + HF. It starts from a rebuilt surface, 0.85 eV below the prepared one in r²SCAN+rVV10, in which the Zr atom has already come out onto the surface, 6.4 Å from its site, and has 6 F as neighbours. An O and an F have also traded sites 8 Å from that atom, which gives 0.2 eV of that gain. With 2 acnac, 1 of the surface's own O has changed site. That state's energy includes this, on which the methods can differ much. With 3 acnac, 1 of the surface's own O has changed site. That state's energy includes this, on which the methods can differ much. acnac is 4-iminopent-2-en-2-olate. The whole face can rebuild to a lower form. Its own record lists a doubt.", "r²SCAN+rVV10": 0.67, "rev-vdW-DF2": 0.74, "RPBE": 2.01, "ωB97M-V": 0.45}, {"member": "fluorinated rutile SnO₂(110), with 9.3 F per nm²", "note": "[Sn with 2 acnac] + Hacnac → [Sn with 3 acnac] + HF. With 2 acnac, 2 of the surface's own O have changed site. That state's energy includes this, on which the methods can differ much. With 2 acnac, the Sn atom has moved 2.2 Å from its site, and is already partly removed. With 3 acnac, 2 of the surface's own O have changed site. That state's energy includes this, on which the methods can differ much. With 3 acnac, the Sn atom has moved 6.3 Å from its site, and is already partly removed. acnac is 4-iminopent-2-en-2-olate. By a learned potential, the surface with 3 acnac on its Sn atom and 3 F fewer is metastable by about 0.3 eV. Its own record lists a doubt.", "HSE06-D3(BJ)": -0.28, "rev-vdW-DF2": -0.1, "RPBE": 0.72}, {"member": "fluorinated α-Al₂O₃(0001), with 10.2 F per nm²", "note": "[Al with 2 acnac] + Hacnac → [Al with 3 acnac] + HF. It starts from a rebuilt surface, 0.97 eV below the prepared one in r²SCAN+rVV10, in which the Al atom has moved 5.5 Å and has 3 F and 3 O as neighbours. With 2 acnac, 1 of the surface's own F has gone to a new site, and that state's energy includes this, on which the methods can differ much. With 3 acnac, 1 of the surface's own F has gone to a new site, and that state's energy includes this, on which the methods can differ much. acnac is 4-iminopent-2-en-2-olate. By a learned potential, the surface with 3 acnac on its Al atom and 3 F fewer is metastable by about 0.5 eV. Its own record lists a doubt.", "HSE06-D3(BJ)": 0.13, "rev-vdW-DF2": 0.27, "RPBE": 2.05, "ωB97M-V": -0.13}, {"member": "fluorinated α-Al₂O₃(0001), with 15.3 F per nm²", "note": "[Al with 2 acnac] + Hacnac → [Al with 3 acnac] + HF. With 2 acnac, the Al atom has moved 3.0 Å from its site, and is already partly removed. With 3 acnac, the Al atom has moved 5.6 Å from its site, and is already partly removed. acnac is 4-iminopent-2-en-2-olate. By a learned potential, the surface with 3 acnac on its Al atom and 3 F fewer is metastable by about 0.7 eV. Its own record lists a doubt.", "r²SCAN+rVV10": 0.92, "HSE06-D3(BJ)": 0.84, "rev-vdW-DF2": 0.91, "RPBE": 1.39, "ωB97M-V": 0.83}, {"member": "fluorinated β-Ga₂O₃(010), with 11.6 F per nm²", "note": "[Ga with 2 acnac] + Hacnac → [Ga with 3 acnac] + HF. With 3 acnac, the Ga atom has moved 3.3 Å from its site, and is already partly removed. acnac is 4-iminopent-2-en-2-olate. By a learned potential, the surface with 2 acnac on its Ga atom and 2 F fewer is metastable by about 0.9 eV. The whole face can rebuild to a lower form.", "r²SCAN+rVV10": -0.28, "HSE06-D3(BJ)": -0.47, "rev-vdW-DF2": -0.4, "RPBE": 0.38, "ωB97M-V": -0.37}, {"member": "α-AlF₃(01-12) at its fivefold site", "note": "[Al with 2 acnac] + Hacnac → [Al with 3 acnac] + HF. With 3 acnac, the Al atom has moved 5.3 Å from its site, and is already partly removed. acnac is 4-iminopent-2-en-2-olate. By a learned potential, the surface with 3 acnac on its Al atom and 3 F fewer is metastable by about 1.7 eV.", "r²SCAN+rVV10": 1.41, "HSE06-D3(BJ)": 1.15, "rev-vdW-DF2": 1.24, "RPBE": 1.71, "ωB97M-V": 1.26}, {"member": "α-AlF₃(01-12) at its sixfold site", "note": "[Al with 2 acnac] + Hacnac → [Al with 3 acnac] + HF. With 3 acnac, the Al atom has moved 2.1 Å from its site, and is already partly removed. acnac is 4-iminopent-2-en-2-olate. By a learned potential, the surface with 3 acnac on its Al atom and 3 F fewer is metastable by about 1.8 eV. Its own record lists a doubt.", "r²SCAN+rVV10": 1.47, "HSE06-D3(BJ)": 1.29, "rev-vdW-DF2": 1.45, "RPBE": 2.09, "ωB97M-V": 1.34}, {"member": "α-AlF₃(01-12) with one added AlF₃ unit", "note": "[Al with 2 acnac] + Hacnac → [Al with 3 acnac] + HF. acnac is 4-iminopent-2-en-2-olate. By a learned potential, the surface with 3 acnac on its Al atom and 3 F fewer is metastable by about 0.4 eV. Its own record lists a doubt.", "r²SCAN+rVV10": 0.02, "HSE06-D3(BJ)": 0.05, "rev-vdW-DF2": 0.17, "RPBE": 1.53, "ωB97M-V": -0.2}, {"member": "β-ZrF₄(100)", "note": "[Zr with 2 acnac] + Hacnac → [Zr with 3 acnac] + HF. With 3 acnac, the Zr atom has moved 2.5 Å from its site, and is already partly removed. acnac is 4-iminopent-2-en-2-olate. By a learned potential, the surface with 3 acnac on its Zr atom and 3 F fewer is metastable by about 1.0 eV. Its own record lists a doubt.", "r²SCAN+rVV10": 0.5, "HSE06-D3(BJ)": 0.48, "rev-vdW-DF2": 0.4, "RPBE": 1.07, "ωB97M-V": 0.41}, {"member": "β-ZrF₄(100) with one added ZrF₄ unit", "note": "[Zr with 2 acnac] + Hacnac → [Zr with 3 acnac] + HF. It starts from a rebuilt surface, 0.06 eV below the prepared one in r²SCAN+rVV10, in which the Zr atom has 6 F as neighbours. HSE06-D3(BJ), rev-vdW-DF2 and above all RPBE put the prepared surface below the rebuilt one, which shifts their values wherever only one side is rebuilt. With 2 acnac, 1 of the surface's own F has gone to a new site, and that state's energy includes this, on which the methods can differ much. acnac is 4-iminopent-2-en-2-olate. Its own record lists a doubt.", "r²SCAN+rVV10": -0.04, "HSE06-D3(BJ)": -0.09, "rev-vdW-DF2": 0.12, "ωB97M-V": -0.23}]}, {"quantity": "the energy for the atom to leave with its ligands, in eV", "methods_and_checks": ["A model of a step in thermal atomic layer etching. Materials and reagents are varied systematically, so this pair needn't be a known or workable etch. Each value is the energy of its equation's right side less the left, so a large positive one is a very unfavourable step. What isn't in square brackets is a gas. Each gas is the one written molecule, though some would condense or form dimers, as those of Al and Ga do strongly. Plane-wave PAW DFT, with no zero-point terms. Learned potentials proposed the structures, r²SCAN+rVV10 converged them, and any other method is a single point on those. RPBE has no dispersion term, so can put a state that dispersion binds, as it does a large adsorbed molecule, far too high. This sort missed our check against the temperatures at which chlorosilanes and TiCl₄ begin to etch fluoride powders, which tests only an order. Over 17 cases, the energy of an atom's whole removal from one flat face in r²SCAN+rVV10 put 28 of 38 like pairs (74%) in the measured order, where the mark was 75% and chance gives 50%. Those cases rest on seven slabs, and no other ligand or sort of surface was tested. With two or more ligands on the atom, one search alone can miss a far lower form. "], "members": [{"member": "GaF₃(01-12) at its fivefold site", "note": "[Ga with 3 acnac] → [vacancy] + Ga(acnac)₃. On the surface GaC₁₅H₂₄N₃O₃ is held as a cation, with a Bader charge of +0.6. With 3 acnac, the Ga atom has moved 5.6 Å from its site, and is already partly removed. In r²SCAN+rVV10 the vacancy can heal by 1.1 eV. Its own record lists a doubt.", "r²SCAN+rVV10": 5.19, "HSE06-D3(BJ)": 4.67, "rev-vdW-DF2": 4.3, "RPBE": 0.63, "ωB97M-V": 5.19}, {"member": "HfF₄(100)", "note": "[Hf with 3 acnac] → [vacancy] + HfF(acnac)₃. With 3 acnac, the Hf atom has moved 2.5 Å from its site, and is already partly removed. By a learned potential, the surface with 3 acnac on its Hf atom and 3 F fewer is metastable by about 0.5 eV. Its own record lists a doubt.", "r²SCAN+rVV10": 4.54, "HSE06-D3(BJ)": 4.15, "rev-vdW-DF2": 3.51, "RPBE": -0.37, "ωB97M-V": 4.72}, {"member": "InF₃(01-12)", "note": "[In with 3 acnac] → [vacancy] + In(acnac)₃. With 3 acnac, 3 of the surface's own F have gone to new sites, and that state's energy includes this, on which the methods can differ much. By a learned potential, the surface with 3 acnac on its In atom and 3 F fewer is metastable by about 0.8 eV. Its own record lists a doubt.", "r²SCAN+rVV10": 3.53, "HSE06-D3(BJ)": 3.29, "rev-vdW-DF2": 2.81, "RPBE": -1.21, "ωB97M-V": 3.59}, {"member": "LaF₃(0001)", "note": "No reliable value was found."}, {"member": "ScF₃(100) at its fivefold site", "note": "[Sc with 3 acnac] → [vacancy] + Sc(acnac)₃. With 3 acnac, the Sc atom has moved 3.1 Å from its site, and is already partly removed. By a learned potential, the surface with 3 acnac on its Sc atom and 3 F fewer is metastable by about 1.7 eV. In r²SCAN+rVV10 the vacancy can heal by 0.5 eV. Its own record lists a doubt.", "r²SCAN+rVV10": 3.8, "HSE06-D3(BJ)": 3.88, "rev-vdW-DF2": 3.29, "RPBE": 0.46, "ωB97M-V": 3.88}, {"member": "SnF₄(001)", "note": "[Sn with 3 acnac] → [vacancy] + SnF(acnac)₃. With 3 acnac, the Sn atom has moved 3.3 Å from its site, and is already partly removed. By a learned potential, the surface with 3 acnac on its Sn atom and 3 F fewer is metastable by about 0.5 eV.", "r²SCAN+rVV10": 5.36, "HSE06-D3(BJ)": 5.03, "rev-vdW-DF2": 4.52, "RPBE": 1.66, "ωB97M-V": 5.36}, {"member": "fluorinated monoclinic HfO₂(-111), with 18.3 F per nm²", "note": "[Hf with 3 acnac] → [vacancy] + HfF(acnac)₃. It starts from a rebuilt surface, 1.19 eV below the prepared one in r²SCAN+rVV10, in which the Hf atom has already come out onto the surface, 6.3 Å from its site, and has 6 F as neighbours. An O and an F have also traded sites 8 Å from that atom, which gives 0.2 eV of that gain. With 3 acnac, 1 of the surface's own O has changed site. That state's energy includes this, on which the methods can differ much. The whole face can rebuild to a lower form. Its own record lists a doubt.", "r²SCAN+rVV10": 3.94, "HSE06-D3(BJ)": 3.94, "rev-vdW-DF2": 3.05, "RPBE": -0.66, "ωB97M-V": 4.25}, {"member": "fluorinated monoclinic ZrO₂(-111), with 18.0 F per nm²", "note": "[Zr with 3 acnac] → [vacancy] + ZrF(acnac)₃. It starts from a rebuilt surface, 0.85 eV below the prepared one in r²SCAN+rVV10, in which the Zr atom has already come out onto the surface, 6.4 Å from its site, and has 6 F as neighbours. An O and an F have also traded sites 8 Å from that atom, which gives 0.2 eV of that gain. With 3 acnac, 1 of the surface's own O has changed site. That state's energy includes this, on which the methods can differ much. The whole face can rebuild to a lower form. Its own record lists a doubt.", "r²SCAN+rVV10": 3.83, "HSE06-D3(BJ)": 3.97, "rev-vdW-DF2": 3.07, "ωB97M-V": 4.16}, {"member": "fluorinated rutile SnO₂(110), with 9.3 F per nm²", "note": "[Sn with 3 acnac] → [vacancy] + SnF(acnac)₃. With 3 acnac, 2 of the surface's own O have changed site. That state's energy includes this, on which the methods can differ much. With 3 acnac, the Sn atom has moved 6.3 Å from its site, and is already partly removed. By a learned potential, the surface with 3 acnac on its Sn atom and 3 F fewer is metastable by about 0.3 eV. Its own record lists a doubt.", "r²SCAN+rVV10": 5.93, "HSE06-D3(BJ)": 6.02, "rev-vdW-DF2": 4.95, "RPBE": 1.51, "ωB97M-V": 6.2}, {"member": "fluorinated α-Al₂O₃(0001), with 10.2 F per nm²", "note": "[Al with 3 acnac] → [vacancy] + Al(acnac)₃. It starts from a rebuilt surface, 0.97 eV below the prepared one in r²SCAN+rVV10, in which the Al atom has moved 5.5 Å and has 3 F and 3 O as neighbours. With 3 acnac, 1 of the surface's own F has gone to a new site, and that state's energy includes this, on which the methods can differ much. By a learned potential, the surface with 3 acnac on its Al atom and 3 F fewer is metastable by about 0.5 eV. Its own record lists a doubt.", "r²SCAN+rVV10": 6.02, "HSE06-D3(BJ)": 6.11, "rev-vdW-DF2": 5.36, "RPBE": 1.68, "ωB97M-V": 6.3}, {"member": "fluorinated α-Al₂O₃(0001), with 15.3 F per nm²", "note": "[Al with 3 acnac] → [vacancy] + Al(acnac)₃. With 3 acnac, the Al atom has moved 5.6 Å from its site, and is already partly removed. By a learned potential, the surface with 3 acnac on its Al atom and 3 F fewer is metastable by about 0.7 eV. Its own record lists a doubt.", "r²SCAN+rVV10": 1.85, "HSE06-D3(BJ)": 2.01, "rev-vdW-DF2": 1.58, "RPBE": -0.39, "ωB97M-V": 1.98}, {"member": "fluorinated β-Ga₂O₃(010), with 11.6 F per nm²", "note": "[Ga with 3 acnac] → [vacancy] + Ga(acnac)₃. With 3 acnac, the Ga atom has moved 3.3 Å from its site, and is already partly removed. By a learned potential, the surface with 3 acnac on its Ga atom and 3 F fewer is metastable by about 0.5 eV. In r²SCAN+rVV10 the vacancy can heal by 1.2 eV. The whole face can rebuild to a lower form.", "r²SCAN+rVV10": 6.13, "HSE06-D3(BJ)": 5.86, "rev-vdW-DF2": 5.25, "RPBE": 1.54, "ωB97M-V": 6.29}, {"member": "α-AlF₃(01-12) at its fivefold site", "note": "[Al with 3 acnac] → [vacancy] + Al(acnac)₃. With 3 acnac, the Al atom has moved 5.3 Å from its site, and is already partly removed. By a learned potential, the surface with 3 acnac on its Al atom and 3 F fewer is metastable by about 1.7 eV. In r²SCAN+rVV10 the vacancy can heal by 0.7 eV.", "r²SCAN+rVV10": 4.49, "HSE06-D3(BJ)": 4.11, "rev-vdW-DF2": 3.68, "RPBE": 0.07, "ωB97M-V": 4.57}, {"member": "α-AlF₃(01-12) at its sixfold site", "note": "[Al with 3 acnac] → [vacancy] + Al(acnac)₃. With 3 acnac, the Al atom has moved 2.1 Å from its site, and is already partly removed. By a learned potential, the surface with 3 acnac on its Al atom and 3 F fewer is metastable by about 1.8 eV. In r²SCAN+rVV10 the vacancy can heal by 0.8 eV. Its own record lists a doubt.", "r²SCAN+rVV10": 4.94, "HSE06-D3(BJ)": 4.53, "rev-vdW-DF2": 3.96, "RPBE": 0.25, "ωB97M-V": 4.97}, {"member": "α-AlF₃(01-12) with one added AlF₃ unit", "note": "[Al with 3 acnac] → [vacancy] + Al(acnac)₃. By a learned potential, the surface with 3 acnac on its Al atom and 3 F fewer is metastable by about 0.4 eV. Its own record lists a doubt.", "r²SCAN+rVV10": 4.46, "HSE06-D3(BJ)": 4.17, "rev-vdW-DF2": 3.74, "RPBE": 0.66, "ωB97M-V": 4.55}, {"member": "β-ZrF₄(100)", "note": "[Zr with 3 acnac] → [vacancy] + ZrF(acnac)₃. With 3 acnac, the Zr atom has moved 2.5 Å from its site, and is already partly removed. By a learned potential, the surface with 3 acnac on its Zr atom and 3 F fewer is metastable by about 1.0 eV. Its own record lists a doubt.", "r²SCAN+rVV10": 4.23, "HSE06-D3(BJ)": 3.94, "rev-vdW-DF2": 3.3, "RPBE": -0.5, "ωB97M-V": 4.36}, {"member": "β-ZrF₄(100) with one added ZrF₄ unit", "note": "[Zr with 3 acnac] → [vacancy] + ZrF(acnac)₃. It starts from a rebuilt surface, 0.06 eV below the prepared one in r²SCAN+rVV10, in which the Zr atom has 6 F as neighbours. HSE06-D3(BJ), rev-vdW-DF2 and above all RPBE put the prepared surface below the rebuilt one, which shifts their values wherever only one side is rebuilt. Its own record lists a doubt.", "r²SCAN+rVV10": 3.82, "HSE06-D3(BJ)": 3.64, "rev-vdW-DF2": 3.03, "ωB97M-V": 3.99}]}, {"quantity": "the energy of the whole removal from this site, in eV", "methods_and_checks": ["A model of a step in thermal atomic layer etching. Materials and reagents are varied systematically, so this pair needn't be a known or workable etch. Each value is the energy of its equation's right side less the left, so a large positive one is a very unfavourable step. What isn't in square brackets is a gas. Each gas is the one written molecule, though some would condense or form dimers, as those of Al and Ga do strongly. Plane-wave PAW DFT, with no zero-point terms. Learned potentials proposed the structures, r²SCAN+rVV10 converged them, and any other method is a single point on those. RPBE has no dispersion term, so can put a state that dispersion binds, as it does a large adsorbed molecule, far too high. This sort missed our check against the temperatures at which chlorosilanes and TiCl₄ begin to etch fluoride powders, which tests only an order. Over 17 cases, the energy of an atom's whole removal from one flat face in r²SCAN+rVV10 put 28 of 38 like pairs (74%) in the measured order, where the mark was 75% and chance gives 50%. Those cases rest on seven slabs, and no other ligand or sort of surface was tested. With two or more ligands on the atom, one search alone can miss a far lower form. "], "members": [{"member": "GaF₃(01-12) at its fivefold site", "note": "[surface] + 3 Hacnac → [vacancy] + Ga(acnac)₃ + 3 HF. In r²SCAN+rVV10 the vacancy can heal by 1.1 eV. Its own record lists a doubt.", "r²SCAN+rVV10": 3.95, "HSE06-D3(BJ)": 3.48, "rev-vdW-DF2": 3.22, "RPBE": 2.61, "ωB97M-V": 3.69}, {"member": "HfF₄(100)", "note": "[surface] + 3 Hacnac → [vacancy] + HfF(acnac)₃ + 3 HF. Its own record lists a doubt.", "r²SCAN+rVV10": 3.91, "HSE06-D3(BJ)": 3.48, "rev-vdW-DF2": 3.21, "RPBE": 2.32, "ωB97M-V": 3.73}, {"member": "InF₃(01-12)", "note": "[surface] + 3 Hacnac → [vacancy] + In(acnac)₃ + 3 HF. Its own record lists a doubt.", "r²SCAN+rVV10": 3.64, "HSE06-D3(BJ)": 3.21, "rev-vdW-DF2": 2.98, "RPBE": 2.34, "ωB97M-V": 3.37}, {"member": "LaF₃(0001)", "note": "[surface] + 3 Hacnac → [vacancy] + La(acnac)₃ + 3 HF. Its own record lists a doubt.", "r²SCAN+rVV10": 6.81, "HSE06-D3(BJ)": 6.19, "rev-vdW-DF2": 5.99, "RPBE": 4.24, "ωB97M-V": 6.73}, {"member": "ScF₃(100) at its fivefold site", "note": "[surface] + 3 Hacnac → [vacancy] + Sc(acnac)₃ + 3 HF. In r²SCAN+rVV10 the vacancy can heal by 0.5 eV. Its own record lists a doubt.", "r²SCAN+rVV10": 4.7, "HSE06-D3(BJ)": 5.09, "rev-vdW-DF2": 4.69, "RPBE": 5.14, "ωB97M-V": 4.56}, {"member": "SnF₄(001)", "note": "[surface] + 3 Hacnac → [vacancy] + SnF(acnac)₃ + 3 HF.", "r²SCAN+rVV10": 4.32, "HSE06-D3(BJ)": 3.83, "rev-vdW-DF2": 3.27, "RPBE": 2.42, "ωB97M-V": 3.97}, {"member": "fluorinated monoclinic HfO₂(-111), with 18.3 F per nm²", "note": "[surface] + 3 Hacnac → [vacancy] + HfF(acnac)₃ + 3 HF. It starts from a rebuilt surface, 1.19 eV below the prepared one in r²SCAN+rVV10, in which the Hf atom has already come out onto the surface, 6.3 Å from its site, and has 6 F as neighbours. An O and an F have also traded sites 8 Å from that atom, which gives 0.2 eV of that gain. The whole face can rebuild to a lower form. Its own record lists a doubt.", "r²SCAN+rVV10": 3.04, "HSE06-D3(BJ)": 2.84, "rev-vdW-DF2": 2.7, "RPBE": 2.54, "ωB97M-V": 2.91}, {"member": "fluorinated monoclinic ZrO₂(-111), with 18.0 F per nm²", "note": "[surface] + 3 Hacnac → [vacancy] + ZrF(acnac)₃ + 3 HF. It starts from a rebuilt surface, 0.85 eV below the prepared one in r²SCAN+rVV10, in which the Zr atom has already come out onto the surface, 6.4 Å from its site, and has 6 F as neighbours. An O and an F have also traded sites 8 Å from that atom, which gives 0.2 eV of that gain. The whole face can rebuild to a lower form. Its own record lists a doubt.", "r²SCAN+rVV10": 3.09, "HSE06-D3(BJ)": 2.88, "rev-vdW-DF2": 2.76, "RPBE": 2.55, "ωB97M-V": 2.96}, {"member": "fluorinated rutile SnO₂(110), with 9.3 F per nm²", "note": "[surface] + 3 Hacnac → [vacancy] + SnF(acnac)₃ + 3 HF. Its own record lists a doubt.", "r²SCAN+rVV10": 5.71, "HSE06-D3(BJ)": 5.52, "rev-vdW-DF2": 4.68, "RPBE": 3.62, "ωB97M-V": 5.66}, {"member": "fluorinated α-Al₂O₃(0001), with 10.2 F per nm²", "note": "[surface] + 3 Hacnac → [vacancy] + Al(acnac)₃ + 3 HF. It starts from a rebuilt surface, 0.97 eV below the prepared one in r²SCAN+rVV10, in which the Al atom has moved 5.5 Å and has 3 F and 3 O as neighbours. Its own record lists a doubt.", "r²SCAN+rVV10": 4.03, "HSE06-D3(BJ)": 3.84, "rev-vdW-DF2": 3.69, "RPBE": 3.43, "ωB97M-V": 3.8}, {"member": "fluorinated α-Al₂O₃(0001), with 15.3 F per nm²", "note": "[surface] + 3 Hacnac → [vacancy] + Al(acnac)₃ + 3 HF. Its own record lists a doubt.", "r²SCAN+rVV10": 4.43, "HSE06-D3(BJ)": 4.15, "rev-vdW-DF2": 3.81, "RPBE": 3.01, "ωB97M-V": 4.17}, {"member": "fluorinated β-Ga₂O₃(010), with 11.6 F per nm²", "note": "[surface] + 3 Hacnac → [vacancy] + Ga(acnac)₃ + 3 HF. In r²SCAN+rVV10 the vacancy can heal by 1.2 eV. The whole face can rebuild to a lower form.", "r²SCAN+rVV10": 4.16, "HSE06-D3(BJ)": 3.6, "rev-vdW-DF2": 3.47, "RPBE": 2.54, "ωB97M-V": 4.04}, {"member": "α-AlF₃(01-12) at its fivefold site", "note": "[surface] + 3 Hacnac → [vacancy] + Al(acnac)₃ + 3 HF. In r²SCAN+rVV10 the vacancy can heal by 0.7 eV.", "r²SCAN+rVV10": 5.27, "HSE06-D3(BJ)": 4.78, "rev-vdW-DF2": 4.56, "RPBE": 3.8, "ωB97M-V": 4.96}, {"member": "α-AlF₃(01-12) at its sixfold site", "note": "[surface] + 3 Hacnac → [vacancy] + Al(acnac)₃ + 3 HF. In r²SCAN+rVV10 the vacancy can heal by 0.8 eV. Its own record lists a doubt.", "r²SCAN+rVV10": 5.33, "HSE06-D3(BJ)": 4.85, "rev-vdW-DF2": 4.62, "RPBE": 3.88, "ωB97M-V": 5.02}, {"member": "α-AlF₃(01-12) with one added AlF₃ unit", "note": "[surface] + 3 Hacnac → [vacancy] + Al(acnac)₃ + 3 HF. Its own record lists a doubt.", "r²SCAN+rVV10": 3.08, "HSE06-D3(BJ)": 2.74, "rev-vdW-DF2": 2.66, "RPBE": 2.38, "ωB97M-V": 2.82}, {"member": "β-ZrF₄(100)", "note": "[surface] + 3 Hacnac → [vacancy] + ZrF(acnac)₃ + 3 HF. Its own record lists a doubt.", "r²SCAN+rVV10": 3.88, "HSE06-D3(BJ)": 3.51, "rev-vdW-DF2": 3.23, "RPBE": 2.31, "ωB97M-V": 3.74}, {"member": "β-ZrF₄(100) with one added ZrF₄ unit", "note": "[surface] + 3 Hacnac → [vacancy] + ZrF(acnac)₃ + 3 HF. It starts from a rebuilt surface, 0.06 eV below the prepared one in r²SCAN+rVV10, in which the Zr atom has 6 F as neighbours. HSE06-D3(BJ), rev-vdW-DF2 and above all RPBE put the prepared surface below the rebuilt one, which shifts their values wherever only one side is rebuilt. Its own record lists a doubt.", "r²SCAN+rVV10": 2.53, "HSE06-D3(BJ)": 1.95, "rev-vdW-DF2": 1.87, "ωB97M-V": 2.37}]}, {"quantity": "the energy of the whole removal from the bulk crystal, in eV", "methods_and_checks": ["A model of a step in thermal atomic layer etching. Materials and reagents are varied systematically, so this pair needn't be a known or workable etch. Each value is the energy of its equation's right side less the left, so a large positive one is a very unfavourable step. What isn't in square brackets is a gas. Each gas is the one written molecule, though some would condense or form dimers, as those of Al and Ga do strongly. Plane-wave PAW DFT, with no zero-point terms. Learned potentials proposed the structures, r²SCAN+rVV10 converged them, and any other method is a single point on those. RPBE has no dispersion term, so can put a state that dispersion binds, as it does a large adsorbed molecule, far too high. This sort missed our check against the temperatures at which chlorosilanes and TiCl₄ begin to etch fluoride powders, which tests only an order. Over 17 cases, the energy of an atom's whole removal from one flat face in r²SCAN+rVV10 put 28 of 38 like pairs (74%) in the measured order, where the mark was 75% and chance gives 50%. Those cases rest on seven slabs, and no other ligand or sort of surface was tested. With two or more ligands on the atom, one search alone can miss a far lower form. "], "members": [{"member": "GaF₃(01-12) at its fivefold site", "note": "[Ga's share of the crystal] + 3 Hacnac → Ga(acnac)₃ + 3 HF. It doesn't depend on the face. Its own record lists a doubt.", "r²SCAN+rVV10": 2.12, "HSE06-D3(BJ)": 1.78, "rev-vdW-DF2": 1.7, "RPBE": 1.46, "ωB97M-V": 1.89}, {"member": "HfF₄(100)", "note": "[Hf's share of the crystal] + 3 Hacnac → HfF(acnac)₃ + 3 HF. It doesn't depend on the face. Its own record lists a doubt.", "r²SCAN+rVV10": 2.99, "HSE06-D3(BJ)": 2.64, "rev-vdW-DF2": 2.49, "RPBE": 2.0, "ωB97M-V": 2.82}, {"member": "InF₃(01-12)", "note": "[In's share of the crystal] + 3 Hacnac → In(acnac)₃ + 3 HF. It doesn't depend on the face. Its own record lists a doubt.", "r²SCAN+rVV10": 2.45, "HSE06-D3(BJ)": 2.13, "rev-vdW-DF2": 2.07, "RPBE": 1.8, "ωB97M-V": 2.2}, {"member": "LaF₃(0001)", "note": "[La's share of the crystal] + 3 Hacnac → La(acnac)₃ + 3 HF. It doesn't depend on the face. Its own record lists a doubt.", "r²SCAN+rVV10": 5.08, "HSE06-D3(BJ)": 4.72, "rev-vdW-DF2": 4.6, "RPBE": 3.58, "ωB97M-V": 4.96}, {"member": "ScF₃(100) at its fivefold site", "note": "[Sc's share of the crystal] + 3 Hacnac → Sc(acnac)₃ + 3 HF. It doesn't depend on the face. Its own record lists a doubt.", "r²SCAN+rVV10": 3.42, "HSE06-D3(BJ)": 3.26, "rev-vdW-DF2": 3.18, "RPBE": 3.05, "ωB97M-V": 3.26}, {"member": "SnF₄(001)", "note": "[Sn's share of the crystal] + 3 Hacnac → SnF(acnac)₃ + 3 HF. It doesn't depend on the face.", "r²SCAN+rVV10": 1.88, "HSE06-D3(BJ)": 1.53, "rev-vdW-DF2": 1.46, "RPBE": 1.24, "ωB97M-V": 1.64}, {"member": "α-AlF₃(01-12) at its fivefold site", "note": "[Al's share of the crystal] + 3 Hacnac → Al(acnac)₃ + 3 HF. It doesn't depend on the face.", "r²SCAN+rVV10": 3.0, "HSE06-D3(BJ)": 2.68, "rev-vdW-DF2": 2.64, "RPBE": 2.38, "ωB97M-V": 2.76}, {"member": "α-AlF₃(01-12) at its sixfold site", "note": "[Al's share of the crystal] + 3 Hacnac → Al(acnac)₃ + 3 HF. It doesn't depend on the face. Its own record lists a doubt.", "r²SCAN+rVV10": 3.0, "HSE06-D3(BJ)": 2.68, "rev-vdW-DF2": 2.64, "RPBE": 2.38, "ωB97M-V": 2.76}, {"member": "α-AlF₃(01-12) with one added AlF₃ unit", "note": "[Al's share of the crystal] + 3 Hacnac → Al(acnac)₃ + 3 HF. It doesn't depend on the face. Its own record lists a doubt.", "r²SCAN+rVV10": 3.0, "HSE06-D3(BJ)": 2.68, "rev-vdW-DF2": 2.64, "RPBE": 2.38, "ωB97M-V": 2.76}, {"member": "β-ZrF₄(100)", "note": "[Zr's share of the crystal] + 3 Hacnac → ZrF(acnac)₃ + 3 HF. It doesn't depend on the face. Its own record lists a doubt.", "r²SCAN+rVV10": 3.02, "HSE06-D3(BJ)": 2.7, "rev-vdW-DF2": 2.55, "RPBE": 2.04, "ωB97M-V": 2.87}, {"member": "β-ZrF₄(100) with one added ZrF₄ unit", "note": "[Zr's share of the crystal] + 3 Hacnac → ZrF(acnac)₃ + 3 HF. It doesn't depend on the face. Its own record lists a doubt.", "r²SCAN+rVV10": 3.02, "HSE06-D3(BJ)": 2.7, "rev-vdW-DF2": 2.55, "RPBE": 2.04, "ωB97M-V": 2.87}], "agreement": {"margin": 0.03, "all methods but RPBE": {"on_each_member's_sign": {"agree": 11, "disagree": 0}, "on_each_pair's_order": {"agree": 40, "disagree": 9, "too_close_to_tell": 6}}, "all methods": {"on_each_member's_sign": {"agree": 11, "disagree": 0}, "on_each_pair's_order": {"agree": 40, "disagree": 9, "too_close_to_tell": 6}}, "HSE06-D3(BJ) against r²SCAN+rVV10": {"on_each_member's_sign": {"agree": 11, "disagree": 0}, "on_each_pair's_order": {"agree": 40, "disagree": 0, "too_close_to_tell": 15}, "mean_difference": -0.316, "mean_absolute_difference_as_percent_of_the_mean_size": 10.6, "mean_absolute_difference_in_changes_between_members_as_percent_of_their_mean_size": 5.4}, "rev-vdW-DF2 against r²SCAN+rVV10": {"on_each_member's_sign": {"agree": 11, "disagree": 0}, "on_each_pair's_order": {"agree": 40, "disagree": 0, "too_close_to_tell": 15}, "mean_difference": -0.405, "mean_absolute_difference_as_percent_of_the_mean_size": 13.5, "mean_absolute_difference_in_changes_between_members_as_percent_of_their_mean_size": 10.3}, "ωB97M-V against r²SCAN+rVV10": {"on_each_member's_sign": {"agree": 11, "disagree": 0}, "on_each_pair's_order": {"agree": 40, "disagree": 0, "too_close_to_tell": 15}, "mean_difference": -0.199, "mean_absolute_difference_as_percent_of_the_mean_size": 6.6, "mean_absolute_difference_in_changes_between_members_as_percent_of_their_mean_size": 6.6}, "RPBE against r²SCAN+rVV10": {"on_each_member's_sign": {"agree": 11, "disagree": 0}, "on_each_pair's_order": {"agree": 40, "disagree": 0, "too_close_to_tell": 15}, "mean_difference": -0.785, "mean_absolute_difference_as_percent_of_the_mean_size": 26.2, "mean_absolute_difference_in_changes_between_members_as_percent_of_their_mean_size": 39.0}}}]}